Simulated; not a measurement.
{"formula": "Sc3CuGa2", "space_group": "P4/mmm", "property": "Bader charges", "method": {"name": "r²SCAN, with Bader's analysis of the density", "program": "our DFT code", "known_error": "In our tests on over 100 crystals, our DFT code's and VASP's mean charges of an element differed by 0.01 e in the median, and by about 0.3 e at most, in perchlorates, where our DFT code's match a calculation with all the electrons."}, "notes": ["Sites are numbered by element in the order of the structure's list, and are given only where an element's atoms differ by 0.05 e or more.", "A Bader charge is not an oxidation state: in a salt it's usually smaller, and in an alloy it also counts how the atoms share the space.", "Our own script averages the atoms' charges, and gives any maximum of the density on a bond between two like atoms of a non-metal or metalloid to those atoms.", "Electrons between the atoms, as in an electride, count as an atom's unless the density has a maximum there."], "caution": "The crystal's structure or ground state is in some doubt; see the notes after the results.", "values": {"mean_charges_e": {"Sc": 1.43, "Cu": -1.46, "Ga": -1.42}, "charges_of_unlike_sites_e": {"Sc1": 1.39, "Sc2": 1.46}, "mean_basin_volumes_Å3": {"Sc": 11.9, "Cu": 22.0, "Ga": 25.4}}, "structure": {"cell": {"a": 3.245, "c": 10.317}, "sites": [["Sc", "1a", 0, 0, 0], ["Sc", "2g", 0, 0, 0.3451], ["Cu", "1d", 0.5, 0.5, 0.5], ["Ga", "2h", 0.5, 0.5, 0.1748]], "relaxed_in": "r²SCAN", "starting_structure": "a calculated one from the Alexandria database"}, "ground_state": {"method": "r²SCAN", "program": "our DFT code", "energy_above_hull_meV_per_atom": 46, "magnetic_order": "none"}, "notes_on_the_results": {"notes": ["The remaining notes are on the crystal's structure and ground state.", "Another structure of this formula, one from Alexandria in space group P-3m1, lies 14 meV per atom below the crystal."]}, "run_times": {"this_property": ["Our DFT code, r²SCAN single point with Bader charges (6 atoms, 768 k-points): 11 s on 4 vCPUs (AMD EPYC)."]}}